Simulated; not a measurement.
{"stack_from_the_bottom_up": "Cu(111) | Y-terminated Al2Y(111)", "subject": "The electrical resistance and the adhesion of a clean, sharp join of two conductors, as at the floor of a via in a chip's wiring.", "series": ["Sharp joins with Cu(111) (what changes is the other conductor, and with it the match of the lattices)", "Sharp joins with Y-terminated Al2Y(111) (what changes is the other conductor, and with it the match of the lattices)"], "method": {"structure": "Plane-wave PAW r²SCAN in our DFT code, at 0 K, with a smooth cutoff centred on 450 eV and no spin–orbit coupling. The slab has 148 atoms and 106 Å², with vacuum beyond it and a dipole correction. Its crystals share one plane lattice, at which each bulk was relaxed along the normal. Each lead's outer planes keep that bulk's spacing, and the upper ones move as one block. The rest was relaxed with 8 k-points in the plane and 0.2 eV of Gaussian smearing, with spin. The candidate forms were ranked without spin, and only the lowest few were tried with it.", "search": "The learned potentials PET-MAD-XS and PET-MAD proposed forms, in 720 relaxations and short anneals. Those varied each crystal's translation and twin, and the number of each lead's atoms at its face (by whole formula units), which come from or go to its bulk. 2 of 2 independent searches ended within 0.01 J/m² of PET-MAD's lowest. r²SCAN relaxed 6 forms, and the lowest that kept both leads' crystals whole is given. The faces, their terminations and orientation, and the repeat were chosen, and not searched. The interfaces were kept sharp, so mixing and reaction weren't tried.", "resistance": "Landauer transmission at zero bias between two semi-infinite perfect crystals, from plane-wave PAW DFT in our DFT code, in r²SCAN, PBEsol and LAK (the meta-GGA of Lebeda, Aschebrock and Kümmel), all on one structure. The junction's potential comes from a slab of 311 atoms, with about 15 Å or more of each crystal, k-points that span 38 Å or more, a Gaussian smearing of 0.1 eV and no search for lower electronic states. Each crystal's potential comes from a bulk run of its own. The plane waves fade out smoothly around 450 eV in r²SCAN, 360 eV in PBEsol and 570 eV in LAK. The conductance per area, G, is averaged over the electrons' energies at 300 K, with the atoms at rest, and is summed over 439 inequivalent k-points in r²SCAN, which the program refined. With G₁ and G₂ the perfect crystals' ballistic conductances, the specific resistance is 1/G − (1/G₁ + 1/G₂)/2, a formula that takes the arriving electrons' directions to be randomised. 1 fΩ m² is 10⁻¹⁵ Ω m².", "adhesion": "The work of adhesion parts two materials. A bare lead is left with a perfect, pure face, for which any atoms come from or go to its bulk. Each half keeps the stack's plane lattice, and was shaken and relaxed by r²SCAN, with no search for reconstructions. The energies are single points with 16 k-points and 0.15 eV of smearing, extrapolated to none, each with a search for lower electronic states, which tries other magnetic orders in r²SCAN only. PBEsol and RPBE use r²SCAN's structures, scaled evenly to their own mean volume of the two leads."}, "checks_and_errors": {"resistance": "This method missed its lab check. On sharp joins of 27 pairs of elemental metals, the main method differed from the resistances measured in cold, mostly sputtered multilayers by a factor of 1.8 on average, with 16 too high, and several off by over threefold. A magnet counted by a quarter of the sum of its two spins' resistances. Without the 4 pairs that mix most in those samples the mean factor was 1.6. Where two pairs' measurements differ by over 75%, it ordered them rightly 83% of the time. Through a layer of h-BN it was many orders of magnitude under the one measurement, whose transferred sheet may not have been in clean contact. We found no usable measurement for a conducting liner, a residue or a compound's join. As a second code, SIESTA with TBtrans repeated 88 of our smaller junctions in PBEsol, on the same structures and by the same formula. Of those, 53 had a liner or residue, and 81 were drawn at random. It gave no result on 2 more. It hadn't finished 2 more. Our DFT code's whole resistance differed from SIESTA's by a median 1.9%, and by at most 17%.", "adhesion": "Works of adhesion missed our lab check, on 12 similar pairs, nearly all with Cu. Clean cells at 0 K differed from the measurements, most of which were made hot, by 99% of their size on average (10 too high).", "our_tests_of_these_stacks": "In 12 stacks, longer leads with refined k-points moved the resistance by under 4%, but by 9% through graphene. In eight, denser k-points moved the work by under 1%. Relaxing 4 Å more of each lead moved the work by up to 3%, and the resistance by up to 4% in six joins and by 5, 9 and 21% through three crystalline films. In 12 joins drawn at random, a search of twice the effort from another seed found a form over 0.01 J/m² lower once, by 0.02 J/m². Another orientation can change both values far more. ", "limits": "A real join is often rough, mixed or contaminated. A small repeat has no widely spaced misfit dislocations, and fixes the crystals' orientation and strain."}, "layers_in_r²SCAN": {"lower Cu": {"crystal": "fcc", "surface_cells": 19, "principal_strains_in_the_plane_percent": [0.4, 0.4], "strain_along_the_normal_percent": -0.3}, "upper Al2Y": {"crystal": "C15", "surface_cells": 4, "principal_strains_in_the_plane_percent": [-0.4, -0.4], "strain_along_the_normal_percent": 0.2, "least_angle_between_its_closest_rows_and_those_of_the_crystal_below_deg": 23}, "atoms_added_to_the_lower_and_the_upper_lead's_perfect_face": [-7, 0]}, "resistance": {"by_method": {"r²SCAN": {"specific_resistance_fOhm_m2": 1.74, "conductance_per_fOhm_m2": 0.2961, "perfect_crystal's_ballistic_conductance_per_fOhm_m2": {"lower Cu": 1.11, "upper Al2Y": 0.419}, "percent_of_channels_reflected": {"lower Cu": 73.4, "upper Al2Y": 29.4}, "percent_that_must_reflect_for_want_of_a_channel_at_the_same_wavevector_of_this_cell": {"lower Cu": 62.0, "upper Al2Y": 0.0}, "program's_estimate_of_the_k_sum's_error_in_the_conductance_percent": 0.8}, "PBEsol": {"specific_resistance_fOhm_m2": 1.63, "conductance_per_fOhm_m2": 0.3093, "perfect_crystal's_ballistic_conductance_per_fOhm_m2": {"lower Cu": 1.11, "upper Al2Y": 0.435}, "percent_of_channels_reflected": {"lower Cu": 72.2, "upper Al2Y": 29.0}, "percent_that_must_reflect_for_want_of_a_channel_at_the_same_wavevector_of_this_cell": {"lower Cu": 61.0, "upper Al2Y": 1.0}, "change_in_the_resistance_on_every_other_k_point_percent": -3.4}, "LAK": {"specific_resistance_fOhm_m2": 1.85, "conductance_per_fOhm_m2": 0.285, "perfect_crystal's_ballistic_conductance_per_fOhm_m2": {"lower Cu": 1.11, "upper Al2Y": 0.412}, "percent_of_channels_reflected": {"lower Cu": 74.4, "upper Al2Y": 30.8}, "percent_that_must_reflect_for_want_of_a_channel_at_the_same_wavevector_of_this_cell": {"lower Cu": 63.0, "upper Al2Y": 0.0}, "change_in_the_resistance_on_every_other_k_point_percent": -4.3}}, "range_across_methods_as_percent_of_their_mean": 12.2, "what_it_adds_to_a_via_of_10_by_10_nm_in_r²SCAN_ohm": 17.4, "specific_resistance_if_the_join_scattered_every_electron_at_random_from_r²SCAN's_leads_fOhm_m2": 1.64}, "adhesion": {"lower Cu | upper Al2Y": {"work_of_adhesion_J_m2": {"r²SCAN": 2.55, "PBEsol": 2.69, "RPBE": 2.08}, "work_functions_of_the_parted_faces_in_r²SCAN_eV": {"lower half": 4.84, "upper half": 3.16}}}, "other_low_forms": [{"r²SCAN_energy_over_the_given_form_J_m2": 0.007, "r²SCAN_specific_resistance_fOhm_m2": 1.73}], "bonds_and_charges_in_r²SCAN": {"lower Cu | upper Al2Y": {"spacing_of_the_two_first_layers_A": 1.1, "their_ranges_of_heights_A": [0.04, 0.22], "pairs_of_the_two_materials": {"Cu-Al": {"shortest_A": 2.47, "within_3.04_A": {"per_nm2": 11.3, "mean_A": 2.51}}, "Cu-Y": {"shortest_A": 2.84, "within_3.32_A": {"per_nm2": 39.6, "mean_A": 3.0}}}, "atoms_at_the_interface": {"lower Cu": {"Cu": {"atoms": 12, "mean_bader_charge_e": -0.68, "mean_hirshfeld_moment_muB": 0.0}}, "upper Al2Y": {"Y": {"atoms": 4, "mean_bader_charge_e": 1.61, "mean_hirshfeld_moment_muB": -0.01}}}}, "the leads' deeper relaxed planes": {"lower Cu": {"Cu": {"atoms": 38, "mean_bader_charge_e": -0.03, "mean_hirshfeld_moment_muB": 0.0}}, "upper Al2Y": {"Y": {"atoms": 12, "mean_bader_charge_e": 1.42, "mean_hirshfeld_moment_muB": 0.01}, "Al": {"atoms": 16, "mean_bader_charge_e": -0.71, "mean_hirshfeld_moment_muB": 0.0}}}, "net_bader_charge_e_per_nm2": {"lower Cu": -8.6, "upper Al2Y": 8.6}}, "notes": ["r²SCAN found moments of up to 0.7 μB in the stack and 0.7 μB in the upper half, counting the slab's far faces.", "RPBE found moments of up to 0.5 μB in the stack and 0.4 μB in the upper half, counting the slab's far faces."], "structure": {"about": "The relaxed slab. Its first 38 atoms and its next 24 are perfect crystal, which the lower and the upper lead continue.", "cell_A": [[11.0647, 0.0, 0.0], [-5.5323, 9.5823, 0.0], [0.0, 0.0, 34.0]], "atoms_A": [["Cu", 0.291, 8.91, 8.559], ["Cu", 2.329, 7.397, 8.559], ["Cu", 4.368, 5.884, 8.559], ["Cu", 6.406, 4.371, 8.559], ["Cu", 8.444, 2.858, 8.559], ["Cu", -0.582, 1.345, 8.559], ["Cu", -4.076, 9.414, 8.559], ["Cu", -2.038, 7.901, 8.559], ["Cu", 0.0, 6.388, 8.559], ["Cu", 2.038, 4.875, 8.559], ["Cu", 4.076, 3.362, 8.559], ["Cu", 6.115, 1.849, 8.559], ["Cu", 8.153, 0.336, 8.559], ["Cu", 4.659, 8.406, 8.559], ["Cu", 6.697, 6.893, 8.559], ["Cu", -2.329, 5.38, 8.559], ["Cu", -0.291, 3.867, 8.559], ["Cu", 1.747, 2.354, 8.559], ["Cu", 3.785, 0.841, 8.559], ["Cu", 1.747, 8.742, 6.5], ["Cu", 3.785, 7.229, 6.5], ["Cu", 5.824, 5.716, 6.5], ["Cu", 7.862, 4.203, 6.5], ["Cu", -1.165, 2.69, 6.5], ["Cu", 0.874, 1.177, 6.5], ["Cu", -2.621, 9.246, 6.5], ["Cu", -0.582, 7.733, 6.5], ["Cu", 1.456, 6.22, 6.5], ["Cu", 3.494, 4.707, 6.5], ["Cu", 5.532, 3.194, 6.5], ["Cu", 7.571, 1.681, 6.5], ["Cu", 9.609, 0.168, 6.5], ["Cu", 6.115, 8.237, 6.5], ["Cu", -2.912, 6.724, 6.5], ["Cu", -0.874, 5.211, 6.5], ["Cu", 1.165, 3.698, 6.5], ["Cu", 3.203, 2.185, 6.5], ["Cu", 5.241, 0.672, 6.5], ["Al", 3.405, 4.087, 23.441], ["Al", -2.128, 4.087, 23.441], ["Al", -4.894, 8.878, 23.441], ["Al", 0.639, 8.878, 23.441], ["Al", 4.788, 1.691, 23.441], ["Al", -0.744, 1.691, 23.441], ["Al", -3.511, 6.483, 23.441], ["Al", 2.022, 6.483, 23.441], ["Al", 6.171, 4.087, 23.441], ["Al", 0.639, 4.087, 23.441], ["Al", -2.128, 8.878, 23.441], ["Al", 3.405, 8.878, 23.441], ["Y", 2.022, 1.691, 25.144], ["Y", 7.554, 1.691, 25.144], ["Y", 4.788, 6.483, 25.144], ["Y", -0.744, 6.483, 25.144], ["Al", 4.788, 3.288, 25.713], ["Al", -0.744, 3.288, 25.713], ["Al", -3.511, 8.08, 25.713], ["Al", 2.022, 8.08, 25.713], ["Y", 2.022, 4.886, 26.282], ["Y", 7.554, 4.886, 26.282], ["Y", 10.32, 0.094, 26.282], ["Y", 4.788, 0.094, 26.282], ["Cu", 0.629, 7.431, 14.693], ["Cu", 0.514, 2.393, 14.694], ["Cu", 6.266, 2.442, 14.72], ["Cu", 7.549, 0.185, 14.719], ["Cu", -2.101, 7.464, 14.679], ["Cu", 1.86, 0.022, 14.678], ["Cu", 3.721, 2.66, 14.714], ["Cu", 3.11, 7.47, 14.712], ["Cu", 4.935, 4.82, 14.694], ["Cu", 8.864, 2.432, 14.719], ["Cu", 6.314, 7.165, 14.678], ["Cu", -2.55, 9.199, 12.637], ["Cu", -0.594, 7.76, 12.639], ["Cu", 1.505, 6.194, 12.737], ["Cu", 3.455, 4.671, 12.733], ["Cu", 5.453, 3.221, 12.655], ["Cu", 7.573, 1.676, 12.678], ["Cu", 9.569, 0.165, 12.843], ["Cu", 6.122, 8.312, 12.628], ["Cu", -2.975, 6.675, 12.634], ["Cu", -0.89, 5.31, 12.547], ["Cu", 1.164, 3.74, 12.734], ["Cu", 3.128, 2.102, 12.551], ["Cu", 5.273, 0.699, 12.844], ["Cu", 1.763, 8.65, 12.656], ["Cu", 3.895, 7.187, 12.556], ["Cu", 5.865, 5.701, 12.641], ["Cu", 7.881, 4.157, 12.843], ["Cu", -1.095, 2.738, 12.657], ["Cu", 0.85, 1.147, 12.643], ["Cu", -1.14, 9.098, 10.606], ["Cu", 0.878, 7.546, 10.609], ["Cu", 2.911, 6.039, 10.61], ["Cu", 4.938, 4.539, 10.609], ["Cu", 6.983, 3.023, 10.641], ["Cu", 9.032, 1.512, 10.641], ["Cu", 11.033, 0.004, 10.605], ["Cu", -3.491, 8.064, 10.591], ["Cu", -1.471, 6.583, 10.571], ["Cu", 0.595, 5.041, 10.608], ["Cu", 2.617, 3.53, 10.609], ["Cu", 4.669, 2.001, 10.612], ["Cu", 6.701, 0.493, 10.641], ["Cu", 3.211, 8.579, 10.614], ["Cu", 5.28, 7.054, 10.572], ["Cu", 7.291, 5.51, 10.606], ["Cu", -1.758, 4.027, 10.611], ["Cu", 0.303, 2.526, 10.609], ["Cu", 2.31, 0.973, 10.573], ["Y", 7.611, 4.884, 15.845], ["Y", 2.027, 4.884, 15.637], ["Y", 4.766, 0.138, 15.851], ["Y", 10.299, 0.048, 15.853], ["Al", -0.735, 6.426, 16.502], ["Al", 4.742, 6.502, 16.504], ["Al", 7.561, 1.688, 16.677], ["Al", 2.071, 1.721, 16.502], ["Y", -3.508, 8.076, 17.218], ["Y", 1.993, 8.074, 17.261], ["Y", 4.806, 3.316, 17.261], ["Y", -0.724, 3.26, 17.262], ["Al", 6.169, 5.695, 18.872], ["Al", 0.635, 5.682, 18.87], ["Al", 3.402, 0.898, 18.861], ["Al", 8.938, 0.886, 18.909], ["Al", 7.564, 3.287, 18.91], ["Al", 2.031, 3.281, 18.872], ["Al", -0.748, 8.067, 18.874], ["Al", 4.789, 8.068, 18.863], ["Al", -2.115, 5.685, 18.863], ["Al", 3.41, 5.69, 18.872], ["Al", 6.171, 0.896, 18.91], ["Al", 0.655, 0.891, 18.875], ["Y", 4.786, 3.29, 20.588], ["Y", -0.736, 3.29, 20.588], ["Y", -3.508, 8.078, 20.573], ["Y", 2.025, 8.072, 20.587], ["Al", 7.555, 4.891, 21.149], ["Al", 2.024, 4.884, 21.144], ["Al", 4.784, 0.088, 21.149], ["Al", 10.329, 0.09, 21.15], ["Y", 4.792, 6.484, 21.729], ["Y", -0.748, 6.484, 21.729], ["Y", 2.022, 1.685, 21.729], ["Y", 7.554, 1.69, 21.737], ["Cu", -0.75, 4.527, 14.715]]}, "run_times": ["r²SCAN relaxation of a bulk crystal, in our DFT code (1 atoms): 5 s on 8 vCPUs (AMD EPYC).", "r²SCAN relaxation of a bulk crystal, in our DFT code (6 atoms): 6 s on 16 vCPUs (AMD EPYC).", "r²SCAN relaxation of the bulk crystals on their common plane lattice, in our DFT code (6 atoms): 23 s on 16 vCPUs (Intel Xeon).", "search for the stack's forms with the learned potentials PET-MAD-XS and PET-MAD, 2 runs (148 atoms): 1,101 to 1,240 s each on 16 vCPUs (AMD EPYC).", "r²SCAN relaxation of the stack, in our DFT code, 7 runs (147 to 150 atoms): 104 to 579 s each on 32 vCPUs (AMD EPYC, Intel Xeon).", "r²SCAN single point of a strained bulk crystal, in our DFT code (1 atoms): 26 s on 16 vCPUs (Intel Xeon).", "r²SCAN single point, in our DFT code, 2 runs (148 atoms): 2,196 to 4,361 s each on 32 vCPUs (AMD EPYC, Intel Xeon).", "r²SCAN relaxation of the stack, in our DFT code (148 atoms): 47 s on one H100.", "r²SCAN single point, in our DFT code (148 atoms): 91 s on one H100.", "r²SCAN single point, in our DFT code (148 atoms): 5,986 s on 60 vCPUs (Intel Xeon).", "r²SCAN relaxation of one of the parted halves, in our DFT code, 3 runs (60 to 95 atoms): 47 to 231 s each on 16 vCPUs (AMD EPYC, AMD EPYC 9755, Intel Xeon).", "r²SCAN single point, in our DFT code, 3 runs (60 to 95 atoms): 941 to 2,968 s each on 16 vCPUs (AMD EPYC, Intel Xeon Platinum 8488C).", "PBEsol relaxation of a bulk crystal, in our DFT code (1 atoms): 5 s on 8 vCPUs (AMD EPYC).", "PBEsol relaxation of a bulk crystal, in our DFT code (6 atoms): 7 s on 16 vCPUs (AMD EPYC).", "PBEsol single point, in our DFT code, 2 runs (60 to 95 atoms): 400 to 776 s each on 16 vCPUs (Intel Xeon 6975P-C).", "RPBE relaxation of a bulk crystal, in our DFT code (1 atoms): 5 s on 8 vCPUs (AMD EPYC).", "RPBE relaxation of a bulk crystal, in our DFT code (6 atoms): 9 s on 16 vCPUs (Intel Xeon 6975P-C).", "RPBE single point, in our DFT code, 2 runs (60 to 95 atoms): 507 to 808 s each on 16 vCPUs (Intel Xeon 6975P-C, Intel Xeon Platinum 8488C).", "PBEsol single point, in our DFT code (148 atoms): 62 s on one H100.", "RPBE single point, in our DFT code (148 atoms): 42 s on one H100.", "PBEsol single point of a strained bulk crystal, in our DFT code (1 atoms): 16 s on 16 vCPUs (Intel Xeon).", "RPBE single point of a strained bulk crystal, in our DFT code (1 atoms): 15 s on 16 vCPUs (Intel Xeon 6975P-C).", "r²SCAN transmission in our DFT code, 4 runs (311 atoms): 193 to 752 s each on one H100.", "PBEsol transmission in our DFT code (311 atoms): 151 s on one H100.", "LAK transmission in our DFT code (311 atoms): 238 s on one H100."]}